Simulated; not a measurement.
{"formula": "Sr2TiSi2O8", "space_group": "P4bm", "property": "band gap under pressure", "method": {"name": "r²SCAN, from cells of slightly less and more volume with the shape and atoms relaxed, at 0 K", "program": "dft", "known_error": "In our tests of r²SCAN on nine mostly stiff crystals without moments, the gap's dE/d ln V was on average 1.0 eV from the measured one and its dE/dP 7 meV per GPa, though a soft crystal's error per GPa can be many times that."}, "notes": ["The remaining notes are on the crystal's structure and ground state.", "In a wide-gap oxide of Ti, V, Nb, Ta, Mo or W, the gap in r²SCAN is typically 0 to 15% below the measured edge of absorption, by our tests."], "caution": "Some of these results are doubtful; see the notes after them.", "structure": {"cell": {"a": 8.422, "c": 5.007}, "sites": [["Sr", "4c", 0.1728, 0.6728, 0], ["Ti", "2a", 0, 0, 0.4409], ["Si", "4c", 0.3706, 0.8706, 0.4674], ["O", "2a", 0, 0, 0.778], ["O", "2b", 0.5, 0, 0.3442], ["O", "4c", 0.3717, 0.8717, 0.7848], ["O", "8d", 0.0795, 0.2061, 0.3232]], "relaxed_in": "r²SCAN", "starting_structure": "a calculated one from the Materials Project"}, "values": {"gap_slope_with_pressure_meV_per_GPa": 25.0, "gap_slope_with_log_volume_eV": -2.16, "least_direct_gap_slope_with_log_volume_eV": -2.16, "hydrostatic_bulk_modulus_GPa": 86.4}, "ground_state": {"method": "r²SCAN", "program": "dft", "energy_above_hull_meV_per_atom": 36, "band_gap_eV": 4.55, "magnetic_order": "none"}, "notes_on_the_results": {"notes": ["With 2% less and more volume (steps of 0.02 in ln V), and the shape and atoms relaxed, the pressure changes by +1.80 and −1.65 GPa, which is a bulk modulus of 86.4 GPa. Each 1% of volume changes a by 0.20% and c by 0.59%.", "The r²SCAN gap changes by +43 meV when squeezed and by −43 meV when stretched, so dE/d ln V is −2.16 eV and dE/dP is 25.0 meV per GPa.", "The least direct gap changes by +43 meV when squeezed and by −43 meV when stretched, so its dE/d ln V is −2.16 eV and its dE/dP is 25.0 meV per GPa.", "Its elastic constants didn't settle whether the structure is mechanically stable, and these results are for it with its symmetry kept."]}, "run_times": {"this_property": ["r²SCAN relaxation in a fixed cell, 5 runs (26 atoms, 128 k-points): from 18 s (2 steps) to 34 s (6 steps) on 16 vCPUs (AMD EPYC), summing to 2.1 min.", "r²SCAN single point with band energies, 3 runs (26 atoms, 24 k-points, bands at 32 k-points): 11 to 14 s each on 16 vCPUs (AMD EPYC), summing to 36 s.", "Together these used 43 vCPU-minutes."]}}